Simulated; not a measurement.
{"formula": "C12H22CoO6", "space_group": "P-1", "property": "relaxed structure and formation energy", "method": {"name": "r²SCAN+rVV10", "program": "dft", "known_error": "On molecular and organic crystals with hydrogen in our tests, none with a Hubbard U, it put 14 formation energies 0.1 eV per atom below their measured enthalpies, and made volumes 5% too small, on average. Its competing phases and elements may have used any of our builds. Put on one zero, their energies agreed within 0.13 meV per atom in nine of ten, but about one magnetic run in fifty ended in another state."}, "notes": ["DFT took every step of the relaxation. No distortion of lower symmetry was looked for, except any that an order of spins or orbitals brings, so the crystal may be unstable against one.", "The hull is built from a list of measured and predicted phases of these elements, in the same method. Most of those were relaxed by a learned potential and then loosely by DFT, which in a few left the potential's cell as it was.", "In our tests the cohesive energies of 22 transition metals missed by 0.4 eV per atom on average, and a compound carries its elements' errors in proportion.", "The formation energy leaves out zero-point energy, which matters with so much hydrogen.", "The cohesive energy is relative to free atoms, and not to free molecules.", "An organic compound can lie far above the hull and still keep, since its bonds change only over high barriers.", "The groups are judged by their atoms' distances, and leave out bonds to metals.", "A label such as H1 counts that element's sites, in the structure's order.", "Our list of phases has no other structure of this formula, so none was compared.", "Without a U, the gap in r²SCAN+rVV10 of a compound with moments on an open d shell can be several times too narrow.", "r²SCAN+rVV10 can choose the wrong magnetic order, or give one to a crystal that really has none."], "caution": "Some of these results are doubtful; see the notes after them.", "structure": {"cell": {"a": 5.243, "b": 7.706, "c": 9.358, "alpha": 105.55, "beta": 91.51, "gamma": 106.12}, "sites": [["Co", "1a", 0, 0, 0], ["H", "2i", 0.0543, 0.7807, 0.2157], ["H", "2i", 0.1145, 0.7157, 0.4562], ["H", "2i", 0.2314, 0.4294, 0.4297], ["H", "2i", 0.4034, 0.8108, 0.2129], ["H", "2i", 0.4067, 0.8312, 0.5855], ["H", "2i", 0.2171, 0.5443, 0.7311], ["H", "2i", 0.3683, 0.4452, 0.845], ["H", "2i", 0.1667, 0.5866, 0.1225], ["H", "2i", 0.2303, 0.966, 0.5241], ["H", "2i", 0.3653, 0.8022, 0.9753], ["H", "2i", 0.4029, 0.3879, 0.6505], ["C", "2i", 0.0472, 0.8359, 0.6853], ["C", "2i", 0.1832, 0.3165, 0.3262], ["C", "2i", 0.2068, 0.7397, 0.1496], ["C", "2i", 0.2061, 0.8348, 0.5535], ["C", "2i", 0.3617, 0.3325, 0.2185], ["C", "2i", 0.3939, 0.4999, 0.7484], ["O", "2i", 0.1353, 0.977, 0.7988], ["O", "2i", 0.1926, 0.7953, 0.0165], ["O", "2i", 0.3376, 0.211, 0.0916]], "relaxed_in": "r²SCAN+rVV10", "before_relaxation": {"source": "a measured one from the Crystallography Open Database", "space_group": "P-1", "cell": {"a": 5.228, "b": 8.553, "c": 9.744, "alpha": 108.13, "beta": 90.26, "gamma": 105.39}, "sites": [["Co", "1a", 0, 0, 0], ["H", "2i", 0.0189, 0.6911, 0.1399], ["H", "2i", 0.0826, 0.8174, 0.4817], ["H", "2i", 0.2089, 0.3975, 0.3992], ["H", "2i", 0.2353, 0.8521, 0.2401], ["H", "2i", 0.2668, 0.7263, 0.5355], ["H", "2i", 0.3078, 0.5153, 0.6768], ["H", "2i", 0.3173, 0.5324, 0.8418], ["H", "2i", 0.3208, 0.6962, 0.1386], ["H", "2i", 0.3467, 0.9268, 0.581], ["H", "2i", 0.352, 0.818, 0.987], ["H", "2i", 0.4793, 0.4226, 0.7382], ["C", "2i", 0.0511, 0.832, 0.6931], ["C", "2i", 0.1721, 0.305, 0.3136], ["C", "2i", 0.1972, 0.7634, 0.1476], ["C", "2i", 0.2002, 0.825, 0.5609], ["C", "2i", 0.3422, 0.3184, 0.2086], ["C", "2i", 0.4183, 0.5233, 0.7591], ["O", "2i", 0.1382, 0.9619, 0.8033], ["O", "2i", 0.2212, 0.8365, 0.0381], ["O", "2i", 0.3201, 0.2085, 0.0832]]}}, "values": {"formation_energy_eV_per_atom": -0.407, "energy_above_hull_meV_per_atom": 140, "cohesive_energy_eV_per_atom": 4.46, "band_gap_eV": 1.63, "gap_is_direct": false, "least_direct_gap_eV": 1.66, "density_g_per_cm3": 1.53, "volume_Å3_per_atom": 8.48, "magnetic_order": "ferromagnetic", "kind_of_order_is_decided_in_this_method": false, "net_moment_μB_per_formula_unit": 3.0, "covalent_groups_of_non_metals_per_formula_unit": {"CH4O": 2, "C5H7O2": 2}, "dimensions_of_bonding": 0, "is_polar": false, "nearest_neighbours_Å": {"H–O": 0.99, "H–C": 1.08, "C–O": 1.26, "Co–O": 2.01}, "neighbours": {"Co": "6 O (2 at 2.01, 2 at 2.02 and 2 at 2.13 Å) [CoO₆ octahedron, angles 86 to 94°]", "H1, H2, H3, H4, H5, H6, H7, H8, H9 and H11": "1 C at 1.08 to 1.10 Å", "H10": "1 O at 0.99 Å, facing 1 O at 1.71 Å (O–H···O 173°)", "C1 and C5": "1 O at 1.26 to 1.28 Å and 2 C at 1.40 to 1.51 Å", "C2": "1 H at 1.08 Å and 2 C at 1.40 and 1.41 Å (C–C–C 126°)", "C3": "3 H (2 at 1.09 and 1 at 1.10 Å) and 1 O at 1.43 Å", "C4 and C6": "3 H at 1.09 to 1.10 Å and 1 C at 1.50 to 1.51 Å", "O1 and O3": "1 C at 1.26 to 1.28 Å and 1 Co at 2.01 to 2.02 Å (C–O–Co 124 to 125°)", "O2": "1 H at 0.99 Å, 1 C at 1.43 Å and 1 Co at 2.13 Å (C–O–Co 122°)"}, "lowest_mixture_of_other_formulas": [{"formula": "H2O", "space_group": "R-3", "share_of_atoms": 0.439, "formation_energy_eV_per_atom": -1.067, "structure_is_from": "the Materials Project"}, {"formula": "CH4", "space_group": "I-43m", "share_of_atoms": 0.305, "formation_energy_eV_per_atom": -0.258, "structure_is_from": "the Materials Project"}, {"formula": "C", "share_of_atoms": 0.232}, {"formula": "Co", "share_of_atoms": 0.024}], "energy_above_that_mixture_meV_per_atom": 140}, "measured": ["The calculation began from the structure of COD 7702502 (Werndrup and Kessler, Journal of the Chemical Society, Dalton Transactions, 2001, doi:10.1039/b008526j).", "Measured: volume 9.69 Å³/atom (295 K, diffraction)."], "notes_on_the_results": {"notes": ["Another state ties with parallel spins, which are shown by convention.", "The lowest orders that were compared lie within 1 meV per magnetic atom of each other, so in this method the crystal would order only below about 10 K, if at all, unless other pairs of spins couple more strongly.", "Its volume ends 12% smaller and its cell's b ends 10% shorter than in the measured structure from which it began. The calculation leaves out thermal and zero-point expansion.", "The strongest bonds, judged by their lengths, form separate CoH₂₂C₁₂O₆ groups, and the shortest contact between those is H–O at 1.71 Å. Between atoms other than H it is O–O at 2.70 Å.", "The formation energy is relative to ferromagnetic fcc Co (lower in r²SCAN+rVV10 than its usual form), H₂ molecules, graphite and O₂ molecules.", "The magnetic order is undecided, since the lowest states are too close to rank with confidence.", "The band gap is indirect, from Γ to the zone-boundary point k = (0.5, −0.5, 0.5). Both edges of the gap belong to the minority spin. The least direct gap within one spin lies at the zone-boundary point k = (0, 0, 0.5). Here k is in the reciprocal axes of the conventional cell."]}, "run_times": {"relaxation_and_ground_state": ["The learned potential PET-OMat, first guess at the structure, which DFT may not use (41 atoms): 31 s on 4 vCPUs (AMD EPYC).", "r²SCAN+rVV10 single point, 39 runs: from 7 s (41 atoms, 24 k-points, light settings) to 33 s (41 atoms, 120 k-points, spin-polarised) on 16 vCPUs, summing to 8.8 min.", "r²SCAN+rVV10 relaxation, 13 runs (spin-polarised): from 14 s (41 atoms, 24 k-points, 2 steps) to 2.3 min (82 atoms, 12 k-points, 20 steps) on 16 vCPUs, summing to 12 min.", "r²SCAN+rVV10 single point with band energies, 2 runs (41 atoms, 120 k-points, spin-polarised): 48 s (bands at 22 k-points) and 56 s (bands at 114 k-points) on 16 vCPUs (AMD EPYC).", "Together these used 6.1 vCPU-hours."]}}